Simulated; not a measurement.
{"defect": "a vacancy of O", "place": "1.2 Å into the amorphous Al₂O₃ from interface 1, bixbyite In₂O₃(001) under amorphous Al₂O₃", "stack": "amorphous Al₂O₃ on bixbyite In₂O₃(001)", "series": ["the O vacancy in a stack of amorphous Al₂O₃ on bixbyite In₂O₃(001), by its depth at interface 1, bixbyite In₂O₃(001) under amorphous Al₂O₃"], "model": "The clean cell has 230 atoms and is 10.2 × 10.2 Å in the plane. It repeats 15 Å of bixbyite In₂O₃ and 12 Å of amorphous Al₂O₃, with no vacuum. The periodic stack has 15 Å of bixbyite In₂O₃(001), at its own lattice, and 12 Å of amorphous Al₂O₃, with two abrupt interfaces and no hydrogen. The glass was melted and quenched between the crystal's faces, with springs to keep the crystal whole, on the learned potential NEP89, and then annealed on the learned potential PET-MAD, while a restraint kept the layers from polarising along the normal. This one was chosen from 8 that r²SCAN relaxed, by their energies, gaps, built-in fields and odd coordinations. r²SCAN aged it by keeping whichever of 140 local disturbances lowered it, and relaxed its atoms and its period. It is one model of many possible local structures. The disorder of so small a cell leaves a built-in field of about 0.5 V/nm in the film, in HSE06, which shifts its levels with depth.", "method": "Plane-wave PAW DFT in our DFT code, with waves that fade out about a cutoff of 510 eV and end at 561, the one k-point (¼, ¼, ¼) and 0.01 eV of Gaussian smearing. The meta-GGA r²SCAN and the screened hybrid HSE06 each relaxed all the atoms, at a fixed lattice. The learned potential PET-MAD, which knows no charge, relaxed 48 starts near this site and proposed 12 forms. Rough neutral single points, and then the relaxed states' orbitals, suggested which charges could be stable with the Fermi level between about -0.2 and 4.2 eV on HSE06's scale below. No charge past ±4 was tried, nor past ±2 in a cell that differs from the clean one only by an O atom or an added H. r²SCAN relaxed the likeliest forms, and some that were built by rule, with the charge +2, +1 or 0. In each charge that it held, it also relaxed any new form among the lowest two that another learned potential found from those forms and 32 or more distortions. That search had two rounds, whose starts and forms are counted together, repeats included. The second had more and other distortions, and handed up to twice as many forms to r²SCAN. HSE06 relaxed the lowest of them and further starts, with the charge +2 or 0. Each charge's lowest state was then solved again, in every functional, with a free spin and a search for lower electronic states. A charge counts only if it stays at the defect. Its periodic images are removed by this study's own solution of Komsa and Pasquarello's model, with a Gaussian charge and a fitted dipole between layers of calculated permittivity, lined up at the far atoms. As a check, HSE06 relaxed each state again in a cell of twice the area, without that search. A layer's band edges are calculated apart, in the same functional on a k-mesh, and lined up by the potential at its inner atoms. They are the bulk material's, and lack a thin layer's confinement, though a monolayer's are those of the lone sheet. A crystal's have r²SCAN's shift from spin–orbit coupling, which nothing else has, and a glass's lie in the tails of its bands. No energy has vibrations or temperature.", "known_errors": "Against 10 measured levels of dangling bonds at Si and SiC under SiO₂, HSE06 was 0.58 eV off on average (28% of the gap). That failed our check, as it did no better between like cases than predicting no change. On Si its +1/0 levels were on average 0.31 eV too low (28%), and its 0/−1 levels 0.13 eV too high (12%). On SiC those of a C adatom over a second-layer C, which may not be the measured centre, were 2.01 eV too high (62%). Against 46 measured levels of main-group defects in bulk crystals, placed in the middle of such stacks' channels, HSE06 gave a value for 43, and was 0.13 eV off on average (7% of the gap). That missed our marks, but beat predicting no change between like cases. Against 24 measured levels of transition metals placed likewise, HSE06 was 0.18 eV off on average (13% of the gap). That passed our check. Against 9 measured levels in insulators, which are less surely assigned, HSE06 gave a value for 7, and was 0.54 eV off on average (8% of the insulator's calculated gap), mostly too low. That missed our marks, but beat predicting no change between like cases. Against 36 measured valence offsets at insulators, HSE06 was 0.73 eV off on average (36% of their size), mostly too low. That missed our marks, but beat predicting no change between like cases. HSE06's isotropic hyperfine couplings were a median of 22% from 9 measured ones. That missed our marks, but beat predicting no change between like cases. A 4×4 k-mesh moved r²SCAN's formation energies of seven defects by up to 0.03 eV (about 1%) in a stack on Si that is 12 Å wide, and a Si vacancy's by 0.18 eV (about 5%) in one of 11 Å. The search for forms had one round unless the method says two, and it can miss a lower one, above all in a glass. After one round, a harder search put some charge over 0.1 eV lower in r²SCAN in 18 of 70 random defects, by 0.55 eV on average (19% of those formation energies) and up to 1.3. After two, a third round did so in 8 of 50 others, by 0.47 eV on average (23% of those formation energies) and up to 1.0. A state with fewer than two unpaired electrons had our DFT code's light search for lower electronic states, and its standard one lowered none of 180 such states. In 139 defects, VASP's r²SCAN levels on the same structures differed by 0.02 eV on average (0.8% of the first layer's HSE06 gap).", "notes": ["No vacancy was annealed. An ionic glass can close up around an ionised one, so charge +2 may reach lower forms, which would raise its levels. In two bulk cells of amorphous IGZO, anneals gained 0.5 to 0.9 eV, though much of that may have been the glass's own ageing.", "None of the other charges that were tried gave HSE06 a deep level in that range. This cell can't show a shallow level.", "The defect may have further levels in its own layer's wider gap, since a charge whose orbital lies in the bands of bixbyite In₂O₃ can't be kept on it here."], "conventions": "Edges, levels and orbitals count from each functional's own valence edge of bixbyite In₂O₃, where that layer comes nearest to the defect. A formation energy has the Fermi level there, and exchanges atoms with O₂ molecules. Atoms keep their numbers in the clean stack. The near atoms' places count from the defect's centre, with z across the layers. Each is at its periodic image nearest that, so a bond may cross the cell's edge. An IAO charge is an atom's charge in our DFT code's intrinsic atomic orbitals.", "the_site_in_the_clean_stack_in_HSE06": {"atoms": [{"atom": "O193", "bonds_angstrom": ["Al 1.761", "Al 1.774", "In 2.379"], "bond_angles_degrees": [85.7, 101.6, 169.5], "iao_charge": -0.91}], "distances_between_its_neighbours_angstrom": [2.86, 3.23, 3.52]}, "band_edges_eV": {"HSE06": {"bixbyite In₂O₃": {"valence": 0.0, "conduction": 2.6}, "amorphous Al₂O₃": {"valence": -0.12, "conduction": 5.31}}, "HISS": {"bixbyite In₂O₃": {"valence": 0.0, "conduction": 3.55}, "amorphous Al₂O₃": {"valence": -0.2, "conduction": 6.3}}, "TASK": {"bixbyite In₂O₃": {"valence": 0.0, "conduction": 2.67}, "amorphous Al₂O₃": {"valence": -0.07, "conduction": 6.04}}, "r²SCAN": {"bixbyite In₂O₃": {"valence": 0.0, "conduction": 1.67}, "amorphous Al₂O₃": {"valence": 0.0, "conduction": 4.37}}, "G₀W₀ from HSE06, in the bulk crystal, on HSE06's scale, with no like correction to the defect's levels": {"known_error": "G₀W₀'s edges aren't shown to be better than the hybrids'. It has no vertex terms or vibrations, its gap of Si is 1.41 eV, or 26% over the 1.12 measured at room temperature, and a start from r²SCAN made seven crystals' gaps 6 to 15% narrower.", "bixbyite In₂O₃": {"valence": -0.86, "conduction": 2.54}}}, "lowest held charges as the Fermi level rises through the gap of bixbyite In₂O₃": {"HSE06": ["+2"], "HISS": ["+2"], "TASK": ["+2"], "r²SCAN": ["+2"]}, "charge_states": [{"charge": "+2", "formation_energy_eV": {"HSE06": -2.24, "HISS": -3.24, "r²SCAN": -0.26}, "in_HSE06": {"net_spin_moment_mu_B": 0, "atoms": [{"atom": "Al147", "bonds_angstrom": {"O119": 1.746, "O120": 1.763, "O114": 1.771, "O178": 1.807}, "bond_angles_degrees": [86.5, 89.1, 97.2, 116.0, 133.5, 141.2], "iao_charge": 1.37, "iao_charge_in_the_clean_stack": 1.31}, {"atom": "Al151", "bonds_angstrom": {"O115": 1.726, "O190": 1.728, "O172": 1.743, "O227": 1.792}, "bond_angles_degrees": [99.4, 102.4, 107.3, 111.3, 112.3, 122.3], "iao_charge": 1.32, "iao_charge_in_the_clean_stack": 1.31}, {"atom": "In48", "bonds_angstrom": {"O172": 2.057, "O100": 2.061, "O97": 2.105, "O114": 2.109, "O206": 2.377}, "iao_charge": 1.28, "iao_charge_in_the_clean_stack": 1.26}, {"atom": "In43", "bonds_angstrom": {"O103": 2.086, "O113": 2.127, "O219": 2.133, "O98": 2.134, "O85": 2.217}, "iao_charge": 1.27, "iao_charge_in_the_clean_stack": 1.26}, {"atom": "O114", "bonds_angstrom": {"Al147": 1.771, "Al143": 1.902, "In48": 2.109}, "bond_angles_degrees": [94.8, 104.4, 158.4], "iao_charge": -0.87, "iao_charge_in_the_clean_stack": -0.83}, {"atom": "O113", "bonds_angstrom": {"Al130": 1.751, "In43": 2.127, "In41": 2.155}, "bond_angles_degrees": [103.2, 104.9, 116.5], "iao_charge": -0.85, "iao_charge_in_the_clean_stack": -0.85}, {"atom": "Al143", "bonds_angstrom": {"O203": 1.805, "O206": 1.826, "O120": 1.831, "O114": 1.902, "O199": 1.908}, "iao_charge": 1.34, "iao_charge_in_the_clean_stack": 1.31}], "distances_across_the_defect_angstrom": {"Al151–In48": 3.27, "Al147–In48": 3.81, "Al147–Al151": 4.77}, "new_bonds_angstrom": {"Al143–O199": 1.91, "Al151–O227": 1.79}, "broken_bonds_angstrom": {"In43–O114": 3.52, "O113–Al143": 3.45}, "largest_move_of_a_host_atom_angstrom": {"within 5 Å": 1.15, "beyond": 0.46}, "included_correction_for_periodic_images_eV": 0.26, "near_atoms_angstrom": {"O114": [-1.48, -0.22, -0.53], "Al147": [-1.67, 1.02, 0.73], "O190": [2.32, 0.17, -0.96], "In48": [-0.59, -1.28, -2.11], "Al151": [2.22, -1.48, -0.45], "O172": [0.99, -2.34, -1.34], "O178": [-0.86, 1.64, 2.22], "Al143": [-2.55, -1.51, 0.37], "O115": [2.3, -1.49, 1.27], "O120": [-2.76, -0.11, 1.53], "O119": [-1.83, 2.66, 0.17], "Al138": [0.89, 2.07, 2.33], "O194": [0.38, 2.89, -1.47], "O188": [1.29, 2.91, 0.84], "In45": [1.57, 1.56, -2.5], "O97": [0.29, 0.08, -3.45], "O206": [-1.97, -2.74, -0.85], "O199": [-1.8, -2.72, 1.64], "Al130": [3.86, 0.96, -0.55], "O227": [3.68, -2.2, -1.21], "O100": [-1.68, -2.18, -3.62], "O103": [-2.05, 2.39, -3.51], "In43": [-3.72, 1.66, -2.48], "O203": [-4.13, -2.32, 0.7], "O113": [-4.91, 0.29, -1.39], "O219": [-4.16, 3.11, -0.99], "In41": [4.41, -0.98, -2.92], "O85": [-4.32, 0.23, -4.06], "O98": [-4.83, 3.02, -3.7]}}, "change of HSE06's formation energy in a cell of twice the area, eV": 0.14, "higher_forms_without_the_electronic_search": {"r²SCAN": [{"eV_higher": 0.27, "net_spin_moment_mu_B": 0, "new_bonds_angstrom": {"Al151–O227": 1.81}}]}}], "to_add_to_HSE06's_formation_energies_eV": {"with O from amorphous Al₂O₃ that is in equilibrium with the element Al": -5.0}, "charges_tried_and_not_held": {"HSE06": {"0": "an electron lay in the stack's own empty states, wholly or in part"}, "r²SCAN": {"+1": "an electron lay in the stack's own empty states, wholly or in part", "0": "an electron lay in the stack's own empty states, wholly or in part"}}, "agreement_of_the_functionals": {"formation_energies_of_one_sign": "1 of 1"}, "run_times": ["r²SCAN relaxation in our DFT code, 14 runs (229 to 230 atoms): 60 to 409 s each on 16 vCPUs (AMD EPYC, Intel Xeon).", "search of the defect's forms with the learned potential PET-MAD, 2 runs (229 atoms): 166 to 182 s each on 16 vCPUs (AMD EPYC, Intel Xeon).", "r²SCAN single point with a search for lower states in our DFT code, 3 runs (229 to 230 atoms): 100 to 124 s each on 16 vCPUs (AMD EPYC).", "r²SCAN rough single points on the proposed forms in our DFT code, 4 runs (229 atoms): 43 to 87 s each on 16 vCPUs (AMD EPYC, Intel Xeon).", "relaxations with a learned potential, and not DFT, 2 runs (229 atoms): 7 to 9 s each on one shared H100.", "HSE06 relaxation in our DFT code (230 atoms): 186 s on 16 vCPUs (AMD EPYC).", "HSE06 single point with a search for lower states in our DFT code, 2 runs (229 to 230 atoms): 371 to 1,139 s each on 32 vCPUs (AMD EPYC, Intel Xeon).", "HSE06 relaxation in our DFT code, 3 runs (229 to 460 atoms): 12 to 26 s each on one H200.", "HISS single point with a search for lower states in our DFT code, 2 runs (229 to 230 atoms): 462 to 1,307 s each on 32 vCPUs (AMD EPYC, Intel Xeon).", "TASK single point with a search for lower states in our DFT code, 2 runs (229 to 230 atoms): 94 to 128 s each on 16 vCPUs (AMD EPYC).", "HSE06 relaxation in our DFT code (459 atoms): 1,112 s on 60 vCPUs (Intel Xeon)."]}